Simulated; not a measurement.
{"formula": "Ca5YMg6", "space_group": "Immm", "property": "Bader charges", "method": {"name": "r²SCAN, with Bader's analysis of the density", "program": "our DFT code", "known_error": "In our tests on over 100 crystals, our DFT code's and VASP's mean charges of an element differed by 0.01 e in the median, and by about 0.3 e at most, in perchlorates, where our DFT code's match a calculation with all the electrons."}, "notes": ["Sites are numbered by element in the order of the structure's list, and are given only where an element's atoms differ by 0.05 e or more.", "A Bader charge is not an oxidation state: in a salt it's usually smaller, and in an alloy it also counts how the atoms share the space.", "Our own script averages the atoms' charges, and gives any maximum of the density on a bond between two like atoms of a non-metal or metalloid to those atoms.", "Electrons between the atoms, as in an electride, count as an atom's unless the density has a maximum there."], "values": {"mean_charges_e": {"Ca": 1.21, "Y": 0.85, "Mg": -1.15}, "charges_of_unlike_sites_e": {"Mg1": -1.07, "Mg2": -1.19}, "mean_basin_volumes_Å3": {"Ca": 18.1, "Y": 27.4, "Mg": 41.6}}, "structure": {"cell": {"a": 5.574, "b": 7.878, "c": 16.736}, "sites": [["Ca", "2a", 0, 0, 0], ["Ca", "4i", 0, 0, 0.3321], ["Ca", "4j", 0.5, 0, 0.1648], ["Y", "2d", 0.5, 0, 0.5], ["Mg", "4h", 0, 0.2368, 0.5], ["Mg", "8l", 0, 0.2575, 0.1638]], "relaxed_in": "r²SCAN", "starting_structure": "a calculated one from the Alexandria database"}, "ground_state": {"method": "r²SCAN", "program": "our DFT code", "energy_above_hull_meV_per_atom": 19, "magnetic_order": "none"}, "run_times": {"this_property": ["Our DFT code, r²SCAN single point with Bader charges (12 atoms, 243 k-points): 9 s on 16 vCPUs (AMD EPYC)."]}}